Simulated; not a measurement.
{"formula": "PtSiSb", "space_group": "P2_1/c", "property": "electric field gradients and quadrupole couplings", "method": {"name": "r²SCAN", "program": "dft", "known_error": "In our tests on 74 crystals, 83 quadrupole couplings of various elements lay typically 10% from the measured ones, and within 25% four times in five, though small ones can be far off."}, "notes": ["The gradients are for atoms at rest. Vzz is the tensor's principal value of largest size. A coupling is the size of eQVzz/h, for the isotope's tabulated quadrupole moment Q (Stone, IAEA, INDC(NDS)-0833, 2021).", "Spin–orbit coupling is left out, which can move the gradients at and beside Pt and Sb. In our tests it moved some heavy elements' by next to nothing, and Bi's in Bi₂Se₃ by over half."], "caution": "Some of these results are doubtful; see the notes after them.", "structure": {"cell": {"a": 6.414, "b": 6.357, "c": 6.422, "beta": 115.39}, "sites": [["Pt", "4e", 0.212, 0.0159, 0.211], ["Si", "4e", 0.151, 0.1398, 0.8311], ["Sb", "4e", 0.3385, 0.6217, 0.1473]], "relaxed_in": "r²SCAN", "starting_structure": "a calculated one from the Alexandria database"}, "values": {"sites": {"Pt": {"Vzz_1e21_V_per_m2": null}, "Si": {"Vzz_1e21_V_per_m2": -4.91, "asymmetry": 0.82}, "Sb": {"Vzz_1e21_V_per_m2": -11.3, "asymmetry": 0.93, "Vzz_axis": "at 18° to its shortest bond (to Si)", "isotope": "121Sb", "quadrupole_coupling_size_MHz": 148, "highest_NQR_line_MHz": 39.6}}}, "ground_state": {"method": "r²SCAN", "program": "dft", "energy_above_hull_meV_per_atom": 9, "magnetic_order": "none"}, "notes_on_the_results": {"notes": ["In 10²¹ V/m², Vzz comes out as +15.2 (asymmetry 0.29) at Pt. That isn't given as a value, since it's what is left of large parts that cancel, on which our codes have disagreed.", "By Löwdin's projections, Sb's p orbital along the axis of Vzz holds 1.10 electrons, and the two across it 1.09 each on average. These counts move charge from anions to cations, so they compare only between sites with like neighbours, and to about 0.03 electron. In our tests an imbalance of under 0.2 electron followed the gradient poorly.", "Where the asymmetry is near 1, Vzz's sign and axis say little.", "The remaining notes are on the crystal's structure and ground state.", "The crystal lies 9 meV per atom above another structure of this formula, a measured one (COD 1536208) in space group Pbca.", "Without spin–orbit coupling, a narrow gap in r²SCAN of a compound of Sb, Te, Hg or Tl can be too wide as well as too narrow."]}, "run_times": {"this_property": ["r²SCAN single point with electric field gradients (12 atoms, 180 k-points): 21 s on 4 vCPUs (AMD EPYC).", "r²SCAN single point (12 atoms, 180 k-points): 33 s on 4 vCPUs (AMD EPYC).", "Together these used 3.6 vCPU-minutes."]}}